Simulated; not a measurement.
{"formula": "VIr3", "space_group": "Pm-3m", "property": "surface energy and work function", "of": {"face": "(1 1 0)", "terminations": ["VIr, with 2 Ir at 1.35 Å beneath it as cut", "2 Ir, with VIr at 1.35 Å beneath it as cut"]}, "method": {"name": "r²SCAN on a slab", "program": "dft", "known_error": "In our r²SCAN tests, work functions were 0.2 eV too low on average and up to 0.7 (37 faces of 16 crystals), and five elements' mean surface energies within 21% of measurement; compounds' are untested."}, "notes": ["The surface stress is rough: in our test on one face of a metal, it went from 0.8 to 1.9 N/m with the mesh and the thickness.", "The cut breaks 29.2 Ir–Ir (2.69 Å) and 29.2 V–Ir (2.69 Å) bonds per nm², for the two new faces together.", "The slab's two sides differ, so its energy and stress are their means, and any pair of numbers is in the order of the terminations.", "The slab is bare and stoichiometric. A learned potential (PET-OMat) chose its cut and starting positions, from which r²SCAN relaxed it, with its middle held. A reconstruction may have been missed, and no other thickness was tried.", "The values leave out spin–orbit coupling.", "The remaining notes are on the crystal's structure and ground state.", "A real form can lie above another if it is made at high pressure or temperature. DFT can also misrank two forms, as r²SCAN puts rutile above anatase, and hcp Co above bcc."], "caution": "The crystal's structure or ground state is in some doubt; see the notes after the results.", "structure": {"cell": {"a": 3.809}, "sites": [["V", "1a", 0, 0, 0], ["Ir", "3c", 0, 0.5, 0.5]], "relaxed_in": "r²SCAN", "starting_structure": "a measured one from the Crystallography Open Database", "slab": {"atoms": 24, "thickness_A": 16.2, "surface_cell": {"a": 3.81, "b": 5.39, "gamma": 90.0}}}, "values": {"mean_surface_energy_J_per_m2": 3.27, "work_function_eV": [4.24, 4.64], "mean_tensile_surface_stress_averaged_over_directions_N_per_m": 2.3, "outer_atoms_move_out_from_slab_middle_A": [{"V": -0.24, "Ir": -0.14}, {"Ir": -0.12}]}, "ground_state": {"method": "r²SCAN", "program": "dft", "energy_above_hull_meV_per_atom": 19, "magnetic_order": "none"}, "notes_on_the_results": {"notes": ["Another cut of this face gives 3.3 J/m².", "The remaining notes are on the crystal's structure and ground state.", "The crystal lies 19 meV per atom above another structure of this formula, one from the Materials Project in space group P6_3/mmc."]}, "run_times": {"this_property": ["The learned potential PET-OMat, screening and relaxations of candidate slabs, 3 runs (at most 112 atoms): from 25 s (1 face) to 36 s (8 faces) on 16 vCPUs, summing to 89 s.", "r²SCAN relaxation in a fixed cell, 4 runs (cell with vacuum): from 35 s (28 atoms, 49 k-points, 4 steps) to 11 min (48 atoms, 35 k-points, 5 steps) on 16 vCPUs, summing to 14 min.", "r²SCAN single point, 3 runs (cell with vacuum): from 15 s (28 atoms, 121 k-points) to 1.9 min (48 atoms, 88 k-points) on 16 vCPUs (AMD EPYC), summing to 3.2 min.", "r²SCAN single point, 5 runs: from 29 s (4 atoms, 4,050 k-points) to 3.1 min (8 atoms, 2,200 k-points) on 4 vCPUs, summing to 8.2 min.", "Together these used 5.6 vCPU-hours.", "These runs were for 4 cuts of its faces together."]}}